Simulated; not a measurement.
{"formula": "HgZn3Te4", "space_group": "Pmn2_1", "property": "point defect", "of": {"defect": "Te vacancy", "site": ["Te", "2a", 0, 0.1617, 0.3906]}, "method": {"name": "HSE06 supercell at one k-point, with the atoms held where r²SCAN+rVV10 left them after a search in PBEsol, and corrected for its size", "program": "VASP 6.6.1, with our DFT code for the band gap and the permittivities, and pydefect 0.10.1 for the correction", "known_error": "Seven anion vacancies' levels were 0.5 eV from measured ones on average."}, "notes": ["Charges from +2 to −2 were calculated, in a supercell of 48 atoms whose images lie 10.4 Å apart. There, at one mean-value k-point, away from Γ, VASP relaxed 16 defect structures with PBEsol, and then, with r²SCAN+rVV10, the best at each charge that the defect held. A relaxation stops, often at its first step in the second functional, once it is predicted to gain under 4 meV more in the first or 8 meV in the second, and that gain is counted. One that runs out of steps may have up to 50 meV left. The size correction (after Kumagai and Oba) uses a static permittivity of 11.6 to 12.3 by axis. Of three sites it is on the one that is lowest at a charge of +2, by 0.00 and 0.03 eV in PBEsol. Its other charges were started only there, and on another site its levels may differ.", "Only the nearest neighbours are listed, so longer bonds may be left out.", "The remaining notes are on the crystal's structure and ground state.", "Without spin–orbit coupling, a narrow gap in r²SCAN+rVV10 of a compound of Sb, Te, Hg or Tl can be too wide as well as too narrow.", "With spin–orbit coupling a gap in r²SCAN+rVV10 is usually too narrow, so it needn't be nearer the real one than the gap without."], "caution": "Some of these results are doubtful; see the notes after them.", "structure": {"cell": {"a": 8.719, "b": 7.549, "c": 7.193}, "sites": [["Hg", "2a", 0, 0.1658, 0], ["Zn", "2a", 0, 0.8273, 0.4953], ["Zn", "4b", 0.2496, 0.335, 0.4935], ["Te", "2a", 0, 0.1617, 0.3906], ["Te", "2a", 0, 0.8155, 0.8617], ["Te", "4b", 0.2388, 0.6594, 0.3604]], "relaxed_in": "r²SCAN+rVV10", "starting_structure": "a calculated one from the Alexandria database"}, "values": {"host_band_gap_eV": 1.64, "stable_charges": [2, 0, -2], "further_charges_may_be_stable": true, "transition_levels": [{"charges": "+2/0", "above_valence_band_eV": 0.42, "below_conduction_band_eV": 1.23}, {"charges": "0/-2", "above_valence_band_eV": 1.53, "below_conduction_band_eV": 0.11}]}, "ground_state": {"method": "r²SCAN+rVV10", "program": "our DFT code", "energy_above_hull_meV_per_atom": 9, "magnetic_order": "none"}, "notes_on_the_results": {"notes": ["VASP then ran HSE06 on five of the defect's structures and on the perfect cell, with the atoms held. Those are the states that were stable in r²SCAN or might become so, and the hybrid hasn't tested any other charge. The valence-band top is the perfect cell's highest level, moved by r²SCAN's step from its k-point to the true top, and the gap of 1.6 eV is HSE06's by our DFT code. These values leave out spin–orbit coupling, which narrows the ground state's gap by 0.25 eV.", "As the Fermi level rises through the gap, the defect's charge goes from +2 to 0, then −2. (+2/0) lies 0.42 eV above the valence-band top and 1.23 eV below the conduction-band bottom. It takes more than one electron at once (negative U), and there the charge +1 lies 0.63 eV higher. (0/−2) lies 1.53 eV above the valence-band top and 0.11 eV below the conduction-band bottom. It takes more than one electron at once, but there the charge −1 lies 0.09 eV higher, so near that a negative U isn't shown.", "Counting from the valence-band top, the study from r²SCAN+rVV10's energies, in the same gap, has (+2/0) at 0.18 eV; (0/−2) at 1.37 eV.", "At a charge of +2, its 3 nearest Zn (at first 2.64 Å away) move about 0.65 Å outwards, and its nearest Hg (at first 2.81 Å away) moves about 0.65 Å outwards. At a charge of 0, one Hg atom nearby moves 2.3 Å, into the empty site, and then has 2 Zn at 2.81 to 2.85 Å. At a charge of −2, one Hg atom nearby moves 2.1 Å towards the site, and then has 2 Zn at 2.73 to 2.78 Å.", "That near the conduction-band bottom, and at so high a charge, (0/−2) may not lie in the gap at all, given the error of the correction for the cell's size."]}, "run_times": {"this_property": ["Our DFT code, r²SCAN single point, 2 runs (16 atoms): 12 s (24 k-points) and 52 s (96 k-points) on 4 vCPUs.", "Our DFT code, r²SCAN single point with band energies (16 atoms, 24 k-points, bands at 54 k-points): 18 s on 16 vCPUs (AMD EPYC).", "Our DFT code, r²SCAN single point with band energies, 2 runs (16 atoms): 21 s (54 k-points, bands at 4 k-points) and 34 s (24 k-points, bands at 9 k-points) on 4 vCPUs.", "Our DFT code, HSE06 single point with band energies (16 atoms, 36 k-points, bands at 2 k-points): 2.8 min on 32 vCPUs (AMD EPYC).", "Our DFT code, r²SCAN DFPT Γ-point phonons, permittivity and Born charges with their ground state (16 atoms, 48 k-points, 180-point k-mesh for the density and further k-points of its own for the field's response): 13 min on 16 vCPUs (Intel Xeon).", "pydefect, finite-size charge corrections, 21 runs: 2 to 3 s each on 4 vCPUs (AMD EPYC), summing to 45 s.", "Its runs, timed or not, include those on the perfect crystal, and the semilocal search for the defect's structures."]}}